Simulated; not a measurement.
{"step": "C2H5* → CH3* + CH2*", "face": "NiSi(111)", "about": "Part of a network of reactions for the thermal atomic layer deposition of NiSi on itself. The slab was cut from the crystal at rev-vdW-DF2's lattice (a = 5.156, b = 3.364, c = 5.600 Å), and is 8.2 Å thick, with its lowest 57% of atoms held and Ni and Si outermost. In rev-vdW-DF2 it had the lowest surface energy, by only 1 to 3%, of 39 endings of 9 low-index faces that aren't polar, each in its smallest cell, at chemical potentials midway between those of the film's equilibria with its two neighbouring solids. In rev-vdW-DF2's tests of this slab with Cl, CO and an adatom, a finer k-mesh than the energies' moved an energy of adsorption by up to 0.01 eV (0.8%), a wider cell (where the site was the same) by 0.009 eV (0.7%), and more held layers by 0.03 eV (2.3%), where the percentages are of those energies' mean size.", "method": "Plane-wave PAW DFT in our DFT code. rev-vdW-DF2 made the structures and vibrations, from starts that learned potentials proposed, and r²SCAN+rVV10, optB88-vdW and RPBE are single points on those structures. optB88-vdW is close kin to rev-vdW-DF2, so their agreement shows little, and RPBE has no dispersion, so it binds large fragments too weakly. A star marks what is adsorbed. Each fragment is alone in its cell on a clean face, where a film that grows is crowded and rough. Energies are electronic, with no zero-point energy unless they say so. The slab is Ni42Si48, with its lowest 51 atoms held, in a cell of 1.16 nm² by 25 Å, with a dipole correction. Its k-mesh is 2×2 shifted for structures and 3×3 shifted for energies, which are extrapolated from a Gaussian smearing of 0.2 eV. Each energy had a search for lower electronic states. rev-vdW-DF2's also tested for a magnet, and the other methods have spin only where it found one. Wavenumbers are with the slab held still, so by the reduced mass the stretch of a bond to one of its atoms is too low, by up to about half where that atom is much the lighter. Reactants and products are each at their lowest found, and apart, from runs that aren't among those timed here. Atoms count as bonded within 1.22 times the sum of their covalent radii plus 0.1 Å, and hollows of different stacking aren't told apart.", "search": "The learned potential PET-MAD began 18 scans and 40 guesses with the bonds half made, and refined the lowest, which it also tried at 24 other places. Another learned potential climbed from 32 copies of the lowest tops. DFT tried 2 of the lowest paths, and a lower one may exist. Moves between sites and conformers are taken to be faster than the step. One calculator jumped between all these structures, which is the likely cause of any warning on its trajectory's energy.", "known_errors": ["Against 15 barriers of small molecules on Ru, Rh, Ir and NiAl, derived from measurements (three are those of functionals that match molecular beams, one of them RPBE), the mean absolute error was 0.41 eV (46% of the mean size) in rev-vdW-DF2, 0.50 (55%) in r²SCAN+rVV10, 0.35 (39%) in optB88-vdW and 0.16 (18%) in RPBE. On average rev-vdW-DF2 put the 7 from the gas 0.56 eV (77%) too low, the 5 splittings on the surface 0.29 eV (31%) too low and the 3 recombinations 0.28 eV (22%) too high. In rev-vdW-DF2, 29 differences between them of over 0.2 eV (0.87 on average) were 58% off, and 86% had the right sign. So rev-vdW-DF2 missed our pass mark (0.2 eV and 25%, with differences under 50% off and 85% right in sign). RPBE met it. Trends between faces are barely tested. No measured case had a halogen, a precursor or a large ligand, or was on Mo or a silicide.", "A random 162 steps were searched again on PET-MAD alone, about three times as hard and from another seed. In rev-vdW-DF2 its top was over 0.1 eV lower (about 14% of a typical barrier) in 24, and that much higher in 11. Only 10 of the lower ones were converged saddles that lead to the products, and those were at most 0.5 eV lower.", "As a test of the program alone, VASP made r²SCAN+rVV10 single points on the same structures for 1099 steps of smaller fragments without spin. Its barriers differed from our DFT code's by a mean 0.004 eV (0.6% of their mean size), and by at most 0.03."], "outcome": "The top is a saddle that was converged on DFT's forces, with a negative curvature along its mode. DFT relaxations from its two sides gave the structures before and after it. Those could stop at 0.05 eV/Å, so either may be a shelf and no true minimum.", "top_above_the_reactants_eV": {"rev-vdW-DF2": 2.23, "r²SCAN+rVV10": 2.33, "optB88-vdW": 2.28, "RPBE": 2.3, "range": "0.10 eV, 4% of their mean size (0.10 eV without RPBE)"}, "reaction_energy_eV": {"rev-vdW-DF2": -0.32, "r²SCAN+rVV10": -0.5, "optB88-vdW": -0.31, "RPBE": -0.21, "range": "0.29 eV, 87% of their mean size (0.19 eV without RPBE)", "signs": "agree"}, "rates": {"about": "By transition-state theory, at kT/h over the highest in free energy of the top and the two sides, with no tunnelling, diffusion or count of equivalent paths. Where two fragments meet, a constant is per site, and is to be multiplied by both coverages. The adsorbate's atoms vibrate harmonically on a rigid slab, with imaginary modes and those under 50 cm⁻¹ raised to that, which understates the entropy of what is loosely bound.", "°C": [200, 300, 400], "forward": {"rev-vdW-DF2_zero_point_change_to_the_top_eV": -0.07, "rev-vdW-DF2_prefactor_over_the_top_at_300_°C_per_s": "2.2e+12", "log10_rate_constant_per_s": {"rev-vdW-DF2": [-10.7, -6.6, -3.8], "r²SCAN+rVV10": [-11.8, -7.5, -4.5], "optB88-vdW": [-11.2, -7.0, -4.1], "RPBE": [-11.5, -7.3, -4.3], "range": [1.1, 0.9, 0.7], "range_without_RPBE": [1.1, 0.9, 0.7]}}, "backward": {"rev-vdW-DF2_zero_point_change_to_the_top_eV": 0.01, "rev-vdW-DF2_prefactor_over_the_top_at_300_°C_per_s": "3.3e+12", "log10_rate_constant_per_s": {"rev-vdW-DF2": [-14.8, -10.0, -6.6], "r²SCAN+rVV10": [-17.7, -12.4, -8.7], "optB88-vdW": [-15.1, -10.3, -6.9], "RPBE": [-14.4, -9.7, -6.4], "range": [3.3, 2.7, 2.3], "range_without_RPBE": [2.9, 2.4, 2.1]}}}, "in_rev-vdW-DF2": {"apart": {"C2H5*": "C to 1 Si", "CH2*": "C to 2 Si", "CH3*": "C to 1 Si"}, "along_the_path": {"before": {"eV_against_the_top_on_the_structures_mesh": -2.22, "parting_C1–C4_Å": 1.53, "bonded": "C to 1 Si"}, "top": {"eV_against_the_top_on_the_structures_mesh": 0.0, "parting_C1–C4_Å": 2.14, "bonded": "C to 1 Ni and 1 Si; C to 1 Ni"}, "after": {"eV_against_the_top_on_the_structures_mesh": -1.4, "parting_C1–C4_Å": 3.76, "bonded": "C to 1 Ni and 1 Si; C to 1 Si"}}, "at_the_top": {"bonds_to_the_slab_Å": {"C1–Si(s)": [1.85], "C1–Ni(s)": [2.14], "C4–Ni(s)": [2.17]}, "own_bonds_Å": {"C1–H2": 1.09, "C1–H3": 1.09, "C4–H5": 1.09, "C4–H6": 1.09, "C4–H7": 1.09}, "bader_charge_e": -0.78, "bader_charges_e": {"C1": -0.81, "H2": 0.05, "H3": 0.04, "C4": -0.14, "H5": 0.03, "H6": 0.03, "H7": 0.03}, "work_function_eV": {"clean": 4.92, "with_it": 4.46}, "d_band_centre_of_the_bonded_atoms_when_clean_eV": -2.02, "largest_move_of_a_slab_atom_Å": 0.39, "wavenumbers_cm-1": "323i 109 170 229 275 341 522 680 752 825 957 1011 1170 1342 1388 1431 2968 2990 3061 3073 3088", "structure_Å": "C1 0.00 0.00 1.60; H2 0.71 0.42 2.32; H3 -0.99 -0.15 2.05; C4 0.77 -1.89 2.25; H5 0.63 -2.94 2.00; H6 1.81 -1.65 2.48; H7 0.12 -1.65 3.09; Ni(s) 0.61 -1.43 0.13; Si(s) 0.03 0.84 -0.05"}}, "run_times": ["a search for a fragment's poses with the learned potential PET-MAD (97 atoms): 300 s on 16 vCPUs (AMD EPYC).", "a search for a step's saddles with the learned potential PET-MAD (97 atoms): 1,972 s on 16 vCPUs (AMD EPYC).", "rev-vdW-DF2 search for a saddle and its ends in our DFT code, with the learned potential PET-MAD choosing the steps (97 atoms): 1,300 s on 16 vCPUs (AMD EPYC).", "rev-vdW-DF2 relaxation of a slab in our DFT code (90 atoms): 40 s on 16 vCPUs (AMD EPYC).", "rev-vdW-DF2 single point on a slab in our DFT code, with a search for lower electronic states, 3 runs (90 to 97 atoms): 27 to 355 s each on 16 vCPUs (AMD EPYC).", "r²SCAN+rVV10 single point on a slab in our DFT code, with a search for lower electronic states, 2 runs (90 to 97 atoms): 126 to 217 s each on 16 vCPUs (AMD EPYC).", "optB88-vdW single point on a slab in our DFT code, with a search for lower electronic states, 2 runs (90 to 97 atoms): 44 to 55 s each on 16 vCPUs (AMD EPYC).", "RPBE single point on a slab in our DFT code, with a search for lower electronic states, 2 runs (90 to 97 atoms): 29 to 53 s each on 16 vCPUs (AMD EPYC).", "searches for saddles and their ends with a learned potential, and not DFT (97 atoms): 27 s on one shared H100.", "rev-vdW-DF2 force constants of an adsorbate by finite differences in our DFT code, 2 runs (97 atoms): 334 to 495 s each on 16 vCPUs (AMD EPYC)."]}